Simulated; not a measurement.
{"formula": "K3NbO(AsO4)2", "space_group": "Pnma", "property": "orbital make-up of the electronic states", "method": {"name": "r²SCAN, with Löwdin's projections of the states", "program": "our DFT code", "known_error": "In our tests on 61 crystals, our DFT code and VASP agreed within 0.05 eV on a centre and 1 point on a share nine times in ten, but another choice of orbitals often changes a share by 10 to 60% of itself, and typically moves a centre by 0.1 eV, or by 0.3 for an early metal's d and 0.7 for a metal's p."}, "notes": ["Our DFT code projects the states on free atoms' orbitals, made orthogonal by Löwdin's method, and our own script averages over energy, so counts and shares are approximate.", "A shell's centre is the mean energy of the middle 80% of its filled states, over all its element's atoms, and its marks are the means around their 10% and 90% points. Its count includes its share of the bonds, so a formally empty shell has one too.", "What a shell has below the lowest energy that is counted, as in the 2s bands of N, O and F, is left out, so its count can be short.", "Energies are from the valence-band top, and states are counted down to −12 eV, or −17 for K 3p and As 4s. A shell may have gaps between its marks, so its centre is a mean and needn't be a level. Weight in a distant band can pull a mark far out, and the centre too.", "The shares of the highest filled and the lowest empty state are means over any states that are degenerate with them. Those within 0.3 eV can differ, since a flatter band nearby can outweigh that state.", "The rest of the states lies in shells that aren't named, such as most elements' outer s, or in no orbital, as between the atoms. Most metals' empty p shells aren't projected on, so their neighbours' counts and shares take in part of that weight.", "The remaining notes are on the crystal's structure and ground state.", "In a wide-gap oxide of Ti, V, Nb, Ta, Mo or W, the gap in r²SCAN is typically 0 to 15% below the measured edge of absorption, by our tests."], "structure": {"cell": {"a": 22.443, "b": 5.442, "c": 7.888}, "sites": [["K", "4c", 0.0325, 0.25, 0.1189], ["K", "4c", 0.2034, 0.25, 0.5216], ["K", "4c", 0.4018, 0.25, 0.8454], ["Nb", "4c", 0.355, 0.25, 0.3137], ["As", "4c", 0.0608, 0.25, 0.6383], ["As", "4c", 0.2085, 0.25, 0.0467], ["O", "4c", 0.011, 0.25, 0.7923], ["O", "4c", 0.039, 0.25, 0.4394], ["O", "4c", 0.1587, 0.25, 0.2015], ["O", "4c", 0.281, 0.25, 0.1008], ["O", "4c", 0.4079, 0.25, 0.4745], ["O", "8d", 0.1101, 0.005, 0.6612], ["O", "8d", 0.2007, 0.0043, 0.9127]], "relaxed_in": "r²SCAN", "starting_structure": "a measured one from the Crystallography Open Database"}, "values": {"filled_shells": {"K 3p": {"electrons_per_atom": 6.0, "centre_eV": -11.03, "lower_mark_eV": -11.3, "upper_mark_eV": -10.8}, "Nb 4d": {"electrons_per_atom": 2.6, "centre_eV": -3.48, "lower_mark_eV": -6.3, "upper_mark_eV": -1.8}, "As 4s": {"electrons_per_atom": 0.5, "centre_eV": -8.06, "lower_mark_eV": -8.5, "upper_mark_eV": -5.9}, "As 4p": {"electrons_per_atom": 1.2, "centre_eV": -4.23, "lower_mark_eV": -5.6, "upper_mark_eV": -1.7}, "O 2p": {"electrons_per_atom": 5.0, "centre_eV": -1.98, "lower_mark_eV": -5.3, "upper_mark_eV": -0.3}}, "shares_within_0.3_eV_of_the_valence_band_top_percent": {"O 2p": 97, "As 4p": 1, "the rest": 2}, "shares_within_0.3_eV_of_the_conduction_band_bottom_percent": {"Nb 4d": 71, "O 2p": 18, "As 4p": 4, "As 4s": 1, "the rest": 6}, "shares_of_the_highest_filled_state_percent": {"O 2p": 97, "As 4p": 1, "the rest": 2}, "shares_of_the_lowest_empty_state_percent": {"Nb 4d": 72, "O 2p": 15, "As 4p": 4, "As 4s": 1, "the rest": 7}}, "ground_state": {"method": "r²SCAN", "program": "our DFT code", "energy_above_hull_meV_per_atom": 0, "magnetic_order": "none"}, "notes_on_the_results": {"notes": ["The highest energy at which K 3p holds most of the states is −10.71 eV, and the next band begins 2.10 eV above that."]}, "run_times": {"this_property": ["Our DFT code, r²SCAN single point with density of states (60 atoms, 60 k-points, 210-point k-mesh for the density of states): 3.2 min on 16 vCPUs (AMD EPYC)."]}}